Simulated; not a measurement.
{"formula": "Y2GaP", "space_group": "Cmcm", "property": "relaxed structure and formation energy", "method": {"name": "r²SCAN", "program": "dft", "known_error": "On compounds other than oxides and halides in our tests, it missed measured formation enthalpies by 0.06 eV per atom and volumes by 1.6% on average. Its competing phases and elements may have used any of our builds. Put on one zero, their energies agreed within 0.13 meV per atom in nine of ten, but about one magnetic run in fifty ended in another state."}, "notes": ["A learned potential took the relaxation's first steps, and DFT finished it. No distortion of lower symmetry was looked for, except any that an order of spins or orbitals brings, so the crystal may be unstable against one.", "The hull is built from a list of measured and predicted phases of these elements, in the same method. Most of those were relaxed by a learned potential and then loosely by DFT, which in a few left the potential's cell as it was.", "In our tests the cohesive energies of 22 transition metals missed by 0.4 eV per atom on average, and a compound carries its elements' errors in proportion.", "The states at the Fermi level are averaged over about 0.1 eV.", "A label such as Y1 counts that element's sites, in the structure's order.", "Our list of phases has no other structure of this formula, so none was compared."], "structure": {"cell": {"a": 4.127, "b": 22.621, "c": 4.041}, "sites": [["Y", "4c", 0, 0.0677, 0.25], ["Y", "4c", 0, 0.3117, 0.25], ["Ga", "4c", 0, 0.4647, 0.25], ["P", "4c", 0, 0.1885, 0.25]], "relaxed_in": "r²SCAN", "before_relaxation": {"source": "a calculated one from the Alexandria database", "space_group": "Cmcm", "cell": {"a": 4.051, "b": 22.804, "c": 4.09}, "sites": [["Y", "4c", 0, 0.0699, 0.25], ["Y", "4c", 0, 0.3112, 0.25], ["Ga", "4c", 0, 0.4636, 0.25], ["P", "4c", 0, 0.1891, 0.25]]}}, "values": {"formation_energy_eV_per_atom": -1.306, "energy_above_hull_meV_per_atom": 12, "cohesive_energy_eV_per_atom": 4.92, "band_gap_eV": 0.0, "states_at_fermi_level_per_eV_per_atom": 0.41, "unenhanced_sommerfeld_coefficient_mJ_per_K2_per_mol_of_atoms": 0.97, "density_g_per_cm3": 4.9, "volume_Å3_per_atom": 23.58, "magnetic_order": "none", "dimensions_of_bonding": 3, "is_polar": false, "nearest_neighbours_Å": {"Ga–Ga": 2.57, "Y–P": 2.73}, "neighbours": {"Y1": "1 P at 2.73 Å, 6 Ga (4 at 2.98 and 2 at 3.11 Å) and 2 Y at 3.67 Å", "Y2": "5 P (1 at 2.79 and 4 at 2.89 Å) and 1 Ga at 3.46 Å [YP₅ square pyramid]", "Ga": "2 Ga at 2.57 Å (103° apart) and 7 Y (4 at 2.98, 2 at 3.11 and 1 at 3.46 Å)", "P": "6 Y (1 at 2.73, 1 at 2.79 and 4 at 2.89 Å) [PY₆ octahedron]"}, "lowest_mixture_of_other_formulas": [{"formula": "YGa", "space_group": "Cmcm", "share_of_atoms": 0.5, "formation_energy_eV_per_atom": -0.764, "structure_is_from": "the Materials Project"}, {"formula": "YP", "space_group": "Fm-3m", "share_of_atoms": 0.5, "formation_energy_eV_per_atom": -1.872, "structure_is_from": "the Materials Project"}], "energy_above_that_mixture_meV_per_atom": 12}, "notes_on_the_results": {"notes": ["Through its 1 P, Y1 shares corners with 5 Y (Y–P–Y 90 to 180°). Through its 5 P, Y2 shares edges with 8 Y, and corners with 9 Y (Y–P–Y 90 to 180°). That count leaves out Ga.", "The formation energy is relative to hcp Y (ferromagnetic in r²SCAN, unlike the real metal; the moments lower that metal by about 40 meV per Y atom), α-Ga and black P (measured enthalpies usually start from red P or else from white P, which lies higher).", "The relaxed crystal is itself among the listed phases, one from Alexandria.", "No lower state came from starting with parallel or opposed spins."]}, "run_times": {"relaxation_and_ground_state": ["The learned potential PET-MAD, first guess at the structure, which DFT may not use (8 atoms): 14 s on 4 vCPUs (AMD EPYC).", "r²SCAN single point, 10 runs (8 atoms): from 7 s (243 k-points, light settings) to 28 s (243 k-points, spin-polarised, light settings) on 4 vCPUs, summing to 2.4 min.", "r²SCAN single point, 4 runs (16 atoms, spin-polarised, light settings): from 9 s (100 k-points) to 17 s (135 k-points) on 16 vCPUs (AMD EPYC), summing to 49 s.", "r²SCAN relaxation (8 atoms, 243 k-points, 5 steps): 5 s on 16 vCPUs (AMD EPYC).", "r²SCAN single point with band energies (8 atoms, 240 k-points, bands at 194 k-points): 14 s on 4 vCPUs (AMD EPYC 9R45).", "Together these used 26 vCPU-minutes."]}}